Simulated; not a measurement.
{"material": "amorphous Al₅₈Zr₄₂ oxynitride with 47% N", "nominal_atomic_percent": {"Al": 24.32, "N": 27.29, "O": 30.77, "Zr": 17.61}, "how_its_cells_were_made": "The learned potential PET-MAD-S 1.6 cooled 6 melts of about 99 atoms (starting temperature 3600 to 4100 K) at 79 to 91 K/ps, with its pressure corrected to DFT's, to 45% of their starting temperature, and then to 300 K in a few ps. VASP, in r²SCAN+rVV10 without spin, then relaxed each glass's atoms and volume at 0 K. Springs kept the hot anions from pairing. So fast a quench leaves more disorder than a real glass has, and the composition may really crystallise or unmix.", "cell": "Number 2 of 6. One cell's values scatter about the glass's.", "atoms_in_the_cell": {"Al": 23, "N": 27, "O": 30, "Zr": 18}, "structure": {"method": "A learned potential's quench, last relaxed in r²SCAN+rVV10 by our DFT code.", "cubic_cell_side_angstrom": 10.661, "positions_angstrom": {"Al": [[4.91, 3.48, 10.21], [2.6, 7.16, 9.32], [7.83, 8.42, 3.84], [6.63, 2.45, 1.86], [5.45, 10.47, 3.07], [2.33, 5.08, 4.84], [2.15, 7.27, 6.85], [10.24, 4.61, 10.53], [9.68, 1.89, 1.29], [1.97, 10.16, 8.11], [4.72, 8.91, 7.9], [3.18, 0.26, 5.24], [1.71, 7.97, 4.05], [7.8, 2.34, 9.79], [4.26, 1.44, 7.88], [6.16, 6.31, 9.7], [6.23, 10.18, 5.56], [8.52, 4.73, 7.99], [1.79, 10.53, 0.68], [5.37, 5.22, 1.9], [9.91, 10.55, 9.49], [9.93, 6.39, 5.38], [7.12, 2.29, 6.75]], "N": [[2.9, 8.55, 8.02], [1.3, 4.12, 0.37], [5.88, 9.87, 1.08], [9.56, 9.04, 10.48], [9.1, 5.47, 3.72], [7.86, 3.1, 8.17], [5.57, 8.64, 6.26], [10.42, 2.12, 3.0], [6.7, 4.19, 2.6], [10.13, 5.13, 8.77], [6.24, 6.5, 0.82], [2.7, 5.81, 7.99], [7.07, 10.08, 3.89], [0.27, 7.25, 7.05], [9.95, 10.65, 4.89], [0.16, 10.18, 7.96], [8.63, 8.27, 2.22], [4.18, 6.32, 2.72], [3.76, 2.38, 9.37], [5.71, 5.71, 5.99], [8.09, 1.21, 2.02], [2.11, 4.33, 3.17], [6.19, 2.3, 0.07], [2.76, 6.89, 5.14], [9.67, 6.14, 0.72], [7.8, 2.91, 5.12], [0.53, 4.86, 5.43]], "O": [[2.49, 1.51, 4.17], [3.33, 9.56, 0.78], [8.59, 8.48, 7.86], [5.27, 4.86, 9.2], [2.33, 0.24, 9.67], [4.16, 4.07, 1.14], [2.09, 9.64, 4.68], [9.13, 3.2, 0.2], [3.53, 6.81, 0.09], [1.04, 7.45, 10.09], [3.09, 3.99, 5.97], [0.05, 7.84, 4.54], [1.59, 7.26, 2.38], [6.73, 6.99, 3.68], [7.34, 0.59, 6.36], [8.5, 5.62, 6.39], [8.37, 0.65, 9.92], [0.2, 1.0, 0.14], [1.09, 2.8, 8.15], [4.96, 10.58, 8.67], [0.81, 9.87, 2.01], [4.54, 8.92, 3.27], [5.67, 7.69, 8.73], [2.99, 0.56, 6.97], [5.31, 2.55, 7.0], [4.83, 0.34, 4.83], [7.68, 6.15, 8.78], [5.11, 1.56, 2.52], [8.39, 7.99, 5.45], [2.65, 1.41, 1.23]], "Zr": [[4.65, 8.03, 1.4], [4.56, 0.48, 10.64], [10.62, 4.09, 3.62], [2.41, 5.61, 1.45], [7.29, 4.75, 4.62], [9.88, 7.31, 9.01], [1.75, 2.42, 9.92], [0.75, 0.4, 3.65], [4.81, 7.21, 4.55], [4.49, 4.61, 7.2], [7.11, 7.31, 7.01], [7.92, 9.99, 1.03], [10.0, 9.12, 6.39], [3.24, 2.63, 2.67], [8.4, 1.12, 4.23], [8.05, 6.2, 1.94], [10.49, 7.99, 1.31], [1.02, 4.66, 7.48]]}}, "density": {"method": "The volume that VASP's r²SCAN+rVV10 gave after the learned potential's quench.", "known_error": "It was 4% from the measured density (root mean square) in 45 oxide glasses and dense films.", "g_per_cm3": 4.28}, "thermal_conductivity": {"method": "Calculated by the harmonic theory of Allen and Feldman, in r²SCAN+rVV10 without spin, by our plane-wave PAW DFT code. That relaxed the cell's atoms again at its volume, to 0.003 eV/Å, and found its force constants by perturbation theory, at 500 eV and Γ. They were interpolated to 4×4×4 wavevectors, with the long-ranged forces of the Born charges. A mode's diffusivity sums its couplings to the others by the heat flux, and we gave that sum's delta function a Gaussian's standard deviation of 1.4 meV, which is four spacings of the lower half of the modes. The modes have Bose–Einstein statistics, and the structure is frozen at every temperature. Anharmonicity, the long free paths of sound waves, any electrons' heat and a film's interfaces are left out.", "known_error": "It usually reads low, and it failed its check on films. For about 55 bulk oxide glasses at room temperature, it gave a median 0.8 of the measured value, and 0.65 to 1.1 for eight in ten. About a quarter of those were measured as diffusivities, which we multiplied by our own heat capacities. For 19 oxide and nitride films the median was 0.8 too, but that range was 0.5 to 1.6, and it predicted the changes between one laboratory's films no better than assuming none. In–Zn and In–Ga–Zn oxides read 0.45 to 0.75, and no oxide of Hf or Zr could be checked. Other temperatures are nearly unchecked, and the cold values can be much lower still, as Si₃N₄'s was at 100 K.", "at_300_k_w_per_m_k": 0.996, "along_x_y_and_z_at_300_k_w_per_m_k": [0.992, 1.0, 0.995], "by_temperature_w_per_m_k": {"100 K": 0.436, "150 K": 0.643, "200 K": 0.798, "250 K": 0.912, "300 K": 0.996, "400 K": 1.1, "500 K": 1.17, "600 K": 1.2}}, "dielectric_response": {"method": "Perturbation theory in r²SCAN+rVV10 by our DFT code, on a shifted 2×2×2 mesh, with the ions' part from the harmonic modes at Γ. One soft mode can dominate that part in a cell.", "known_error": "These weren't themselves checked against measurements. In 356 oxide cells both constants were a median 2% above those of a method in VASP, whose static constant erred by about 25% against measured oxides. That one was 1.6 to 1.8 times too high for five of nine films with much La or Zr, and only 0.4 to 0.6 of the four highest measured constants, those of Nb₂O₅, SrTa₂O₆, LaLuO₃ and a bismuth borate.", "electronic_dielectric_constant": 4.79, "static_dielectric_constant": 17.0, "mean_born_charges_e": {"Al": 2.77, "N": -2.87, "O": -2.35, "Zr": 4.68}}, "run_times": ["r²SCAN+rVV10 relaxation, perturbation theory with a field and Allen–Feldman sums in our DFT code (98 atoms): 477 s on 16 vCPUs (AMD EPYC)."]}